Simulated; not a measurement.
{"title": "La dissolved in TiB₂", "series": ["Guests in TiB₂, on the Ti site", "La in conducting borides, oxides and phosphides, on a metal's site"], "method": "Plane-wave PAW DFT in our DFT code, in a neutral periodic cell of the ideal crystal, of fixed size, at 0 K, with no zero-point energy or spin–orbit coupling. The learned potential PET-OMat-S 1.0 proposed starting structures, and gives none of the values. r²SCAN relaxed them with quicker settings: a 2×2×2 k-mesh, a smearing of 0.2 eV, coarser grids, larger cores for a host's late metals, and plane waves that fade out around 390 eV. r²SCAN's energies are single points at those structures, on a 6×6×5 mesh (interpolated from a coarser one) with that cutoff at 390 eV and a search for lower electronic and magnetic states, and are extrapolated from a smearing of 0.1 eV to none. PBEsol, RPBE and optB86b-vdW gave single points on the coarse mesh, with spin only where r²SCAN has moments and with those structures stretched to each one's own lattice, and take r²SCAN's correction for the mesh.", "definitions": "A solution energy is that of putting one guest atom in the crystal, and is positive where that costs energy. The guest comes from double hexagonal close-packed La. A removed host atom goes to a reservoir at either of two limits. Each is where the host meets that pure element (hexagonal close-packed Ti; α-rhombohedral B) or, if that comes first, where the other element's vacancies cost nothing. Each method has its own limits, which are named as in r²SCAN. These are outer bounds, which ignore antisites, the host's other compounds and any that the guest would form. A relaxation volume is by how much the defect would swell the crystal at a fixed shape (which the bulk modulus also assumes), from the cell's pressure. The strain energy is roughly what that swelling would take off the solution energy, and hasn't been taken off. A route's highest saddle includes the making of any vacancy, and so is its activation energy in equilibrium, along its easiest direction. Routes and sites that aren't listed aren't compared, and may be lower.", "known_errors": "These solution energies haven't been checked against measurements. In compounds, activation energies were on average 51% off the measured ones, and 9 of 10 were too high. That misses our mark for the values. In tests, a final mesh 1.6 times as dense moved 9 solution energies by 0.03 eV on average (0.9% of their size, and 0.06 eV at most). Cells of twice the size moved 15 solution energies by 0.05 eV on average (1.4% of their size, and 0.19 eV at most). VASP in our DFT code's place moved 9 solution energies by 0.01 eV on average (0.3% of their size, and 0.03 eV at most).", "doubts": ["Some of these results are doubtful; see the notes after them."], "host": {"name": "TiB₂", "structure": "AlB₂ type", "space_group": "P6/mmm (191)", "r²SCAN lattice constants, Å": [3.025, 3.025, 3.222], "r²SCAN bulk modulus, GPa": 263, "supercell": "192 sites, at least 12.1 Å from their images", "formation energy, eV per atom": {"r²SCAN": -1.12, "PBEsol": -1.13, "RPBE": -1.04, "optB86b-vdW": -1.1}, "r²SCAN mean Bader charges, e": {"Ti": 1.54, "B": -0.77}, "r²SCAN chemical potentials, in eV from the pure elements'": {"Ti-rich": {"Ti": 0.0, "B": -1.68}, "B-rich": {"Ti": -3.36, "B": 0.0}}}, "sites": {"on the Ti site": {"solution energy, eV": {"against pure Ti": {"r²SCAN": 7.57, "PBEsol": 7.36, "RPBE": 6.88, "optB86b-vdW": 7.11}, "Ti-rich": {"r²SCAN": 7.57, "PBEsol": 7.36, "RPBE": 6.88, "optB86b-vdW": 7.11}, "B-rich": {"r²SCAN": 4.21, "PBEsol": 3.97, "RPBE": 3.77, "optB86b-vdW": 3.82}}, "agreement": "r²SCAN, PBEsol, RPBE and optB86b-vdW put its value against pure Ti from 6.88 to 7.57 eV, a spread of 9% of r²SCAN's value.", "in r²SCAN": {"guest's nearest atoms' distances, Å": {"B": [2.51, 2.51, 2.51, 2.51, 2.51, 2.51, 2.51, 2.51, 2.51, 2.51, 2.51, 2.51], "Ti": [3.05, 3.05, 3.05, 3.05, 3.05, 3.05]}, "guest's Bader charge, e": 1.13, "guest's Bader volume, Å³": 14.9, "guest's moment, μB": 0.0, "relaxation volume, Å³": 18.2, "those distances in the perfect crystal, Å": {"B": [2.38, 2.38, 2.38, 2.38, 2.38, 2.38, 2.38, 2.38, 2.38, 2.38, 2.38, 2.38], "Ti": [3.02, 3.02, 3.02, 3.02, 3.02, 3.02]}, "guest's distance from the site, Å": 0.0, "largest move of a host atom, Å": 0.15, "strain energy of the fixed cell, eV": 0.17, "atoms around the guest (x y z from it, Å)": "B -1.56 0.90 1.75; B 0.00 -1.80 1.75; B -1.56 0.90 -1.75; B -1.56 -0.90 1.75; B 1.56 -0.90 1.75; B 0.00 1.80 1.75; B 1.56 -0.90 -1.75; B 0.00 1.80 -1.75; B -1.56 -0.90 -1.75; B 0.00 -1.80 -1.75; B 1.56 0.90 1.75; B 1.56 0.90 -1.75; Ti 1.53 2.64 0.00; Ti -1.53 -2.64 0.00; Ti -3.05 0.00 0.00; Ti -1.53 2.64 0.00; Ti 1.53 -2.64 0.00; Ti 3.05 0.00 0.00; Ti 0.00 0.00 3.29; Ti 0.00 0.00 -3.29"}}}, "compared": {"Ti-rich": {"each route's highest saddle over the guest on its lowest site, eV": {"by Ti vacancies": {"r²SCAN": 10.62, "PBEsol": 11.19, "RPBE": 10.13, "optB86b-vdW": 10.65}}}, "B-rich": {"each route's highest saddle over the guest on its lowest site, eV": {"by Ti vacancies": {"r²SCAN": 7.26, "PBEsol": 7.8, "RPBE": 7.02, "optB86b-vdW": 7.36}}}}, "notes_on_the_results": {"doubts": ["The route by Ti vacancies has doubts, which its own record lists."]}, "run_times": ["r²SCAN relaxation of the perfect supercell, in our DFT code (192 atoms): 76 s on 16 vCPUs (AMD EPYC).", "r²SCAN single points at the full cutoff, on the fine mesh with a search for lower electronic states, and on the coarse mesh, in our DFT code (192 atoms): 831 s on 16 vCPUs (Intel Xeon).", "single points in PBEsol, RPBE, optB86b-vdW, in our DFT code (192 atoms): 170 s on 8 vCPUs (AMD EPYC).", "relaxations of a reference crystal or molecule in each functional, in our DFT code, 8 runs (2 to 36 atoms): 6 to 49 s each on 8 vCPUs (AMD EPYC).", "a search for single sites' forms with the learned potential PET-OMat-S 1.0, which only proposes structures (192 atoms): 107 s on 4 vCPUs (AMD EPYC).", "r²SCAN relaxations of one site, in our DFT code (192 atoms): 133 s on 8 vCPUs (AMD EPYC 9755).", "r²SCAN single points at the full cutoff, on the fine mesh with a search for lower electronic states, and on the coarse mesh, in our DFT code (192 atoms): 35 s on one H100.", "single points in PBEsol, RPBE, optB86b-vdW, in our DFT code (192 atoms): 16 s on one H100."]}